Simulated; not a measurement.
{"material": "amorphous SiO₂/largely crystalline HfO₂ with an oxide layer of 50% La and 50% Lu", "family": "dipole layers between amorphous silica and largely crystalline hafnia", "design": {"dopant": "La", "codopant": "Lu", "share": 50}, "added_cations_1e14_per_cm2": {"La": 3.63, "Lu": 3.63}, "method": "Learned potentials made this structure. NEP89 quenched the two films, and PET-MAD relaxed them, and then, with every mass set to 25 u, melted the middle of the stack at 5000 K, held it at 3200 K for 4.5 ps, cooled it to 1400 K in 9 ps and then to 100 K, and relaxed it. r²SCAN at 500 eV (PAW, Γ point, dipole correction) then relaxed it for up to 12 steps, towards 0.12 eV/Å. Atoms tagged 0 stayed where the potentials put them, and those tagged 2 moved as one body. The undoped stacks' and crystalline oxides' values were calculated beforehand in the DFT code, with the same PAW files. A threshold shift is the vacuum step of a blank, which is the same stack with a layer of HfO₂, less this stack's.", "check_against_measurements": "This method missed its check: for six elements, differences between mean shifts were 0.32 V off, where 0.25 was allowed and predicting no change gives 0.44. That supports a large change's direction, and not its size. The other quantities are unchecked. No measured shift was compared for Lu.", "limits": "There is no silicon channel, gate metal or fixed charge, and the layer was put at the interface by hand. The potentials have no explicit long-range electrostatics. PET-MAD's energies favour large dipoles more than r²SCAN's do, so it probably exaggerates differences between layers. The slab's free faces can set its gap. The melt's height is fixed by an assumed volume for each oxide, which the added thickness mostly repeats.", "note": "This is one small glass. Its step scatters from glass to glass by 0.6 to 1.2 V, depending on the layer, so only the mean of many is a prediction. A state's shares are as the DFT code divides it among the atoms, and another division would give other shares.", "zero_of_the_shifts": "The blank only adds HfO₂ to HfO₂, which should shift nothing, yet its vacuum step lies 0.26 ± 0.05 V from that of the stack with no layer, for an unknown cause. So the zero of these shifts is unsure by about that much, and those from the blank were mostly more negative than the measured ones.", "threshold_shift_of_all_cells_V": {"mean": -0.413, "standard_error": 0.068, "cells": 128, "mean_from_the_stack_with_no_layer": -0.148}, "r2SCAN": {"vacuum_step_hafnia_less_silica_eV": -1.185, "slab_gap_eV": 3.668, "highest_filled_state_shares": {"O": 0.91, "Si": 0.02, "Hf": 0.0, "Lu": 0.06, "La": 0.0}, "lowest_empty_state_shares": {"O": 0.39, "Si": 0.0, "Hf": 0.53, "Lu": 0.01, "La": 0.07}, "threshold_shift_V": -0.238, "largest_force_left_eV_per_angstrom": 0.954, "dopants": {"La": {"effective_coordination_number": 5.22, "oxygen_bond_angstrom": 2.414, "share_of_its_oxygens_on_Si": 0.38, "share_of_its_oxygens_on_Hf": 0.48}, "Lu": {"effective_coordination_number": 4.56, "oxygen_bond_angstrom": 2.17, "share_of_its_oxygens_on_Si": 0.44, "share_of_its_oxygens_on_Hf": 0.44}}, "Si_O_Si_bridges": 41, "oxygens_on_one_Si": 14, "O_O_bonds": 0}, "structure_from_the_learned_potentials": {"cell_angstrom": [10.5, 10.5, 29.0], "elements": "O O Si O O O O O O Si Si O Si Si Si O O O Si O O O Si O O O Si Si O O Si O O O Si O Si O O Si O O O O O Si O Si O Si Si O O Si Si Si O O O O O Si O O O O Si Si O O O O Hf Hf O Hf O O Hf O Hf O O Hf Hf O Hf O Hf O O O O O O Hf O O O O O Hf O Hf O O Hf Hf O O Hf O O O O O O O O O Hf O O O O Hf O O Hf Hf Hf O O Hf O Hf Hf O O O O O Hf O O Lu La La Lu O O La Lu O O O O O O Lu O O La O", "tags": "10000100011111010100010000011110100100011101110110011100100100010010101011121212111122212122221111112211112121212221212212112212111122222222112211111111111111111111", "positions_angstrom": [[5.318, 4.402, 9.995], [2.27, 1.735, 8.23], [4.449, 5.534, 6.032], [8.019, 7.15, 5.04], [8.524, 3.012, 6.264], [0.088, 5.037, 10.356], [5.318, 6.712, 5.292], [0.569, 9.319, 8.48], [6.514, 10.289, 7.53], [3.047, 0.79, 9.402], [9.4, 6.704, 13.457], [5.876, 8.952, 9.67], [3.868, 6.286, 13.215], [0.678, 1.238, 11.366], [6.81, 8.898, 8.348], [4.723, 5.386, 14.243], [5.598, 1.404, 5.667], [8.344, 9.006, 8.996], [6.651, 0.181, 5.932], [6.735, 7.722, 7.238], [9.37, 0.597, 7.683], [4.308, 3.467, 12.112], [8.494, 4.187, 7.377], [1.124, 5.967, 8.155], [9.398, 8.479, 6.731], [2.342, 7.92, 7.009], [1.857, 1.486, 6.642], [9.755, 3.649, 10.028], [4.635, 0.859, 9.945], [2.064, 8.821, 12.699], [8.275, 4.545, 16.933], [7.057, 4.287, 8.077], [2.702, 4.734, 10.066], [2.818, 5.676, 5.938], [5.484, 4.293, 8.422], [1.701, 7.095, 10.559], [4.62, 2.615, 6.165], [8.17, 0.663, 5.495], [8.886, 5.684, 6.961], [5.429, 10.139, 10.729], [10.214, 10.442, 11.204], [4.305, 7.803, 13.691], [1.88, 10.378, 6.41], [4.418, 6.02, 11.705], [0.2, 2.41, 10.363], [1.416, 5.698, 9.74], [4.791, 5.529, 7.628], [3.593, 9.225, 13.145], [6.735, 10.47, 11.707], [1.972, 9.331, 7.644], [1.638, 6.504, 6.689], [8.378, 3.666, 10.824], [0.594, 1.752, 12.887], [1.453, 7.427, 12.124], [9.27, 1.555, 6.36], [6.573, 7.714, 5.618], [4.35, 9.54, 11.769], [0.367, 1.914, 6.083], [4.869, 4.063, 5.433], [9.698, 4.189, 16.279], [4.868, 2.918, 7.766], [9.285, 6.987, 6.078], [3.149, 9.836, 8.636], [7.052, 5.002, 16.023], [9.59, 3.572, 8.405], [6.321, 9.27, 5.145], [4.019, 4.556, 11.007], [9.541, 9.507, 7.987], [2.166, 0.863, 10.75], [3.066, 2.214, 5.845], [1.946, 3.798, 15.475], [0.346, 6.641, 5.687], [4.554, 1.279, 19.765], [8.27, 4.256, 19.916], [2.893, 0.283, 20.198], [3.024, 0.7, 22.423], [8.428, 5.617, 18.235], [8.274, 9.792, 21.944], [4.94, 4.338, 19.831], [6.523, 7.387, 23.957], [10.292, 1.68, 18.131], [6.583, 3.218, 20.2], [9.954, 5.711, 20.348], [6.577, 1.663, 17.588], [10.024, 5.948, 22.434], [3.02, 4.574, 23.908], [8.277, 3.283, 23.53], [10.309, 7.482, 12.282], [4.775, 8.535, 23.528], [6.471, 0.64, 20.319], [1.275, 7.064, 22.142], [4.772, 1.819, 22.137], [4.774, 7.066, 22.139], [3.022, 9.824, 23.891], [7.615, 2.623, 13.746], [8.098, 9.893, 19.862], [9.792, 1.315, 16.217], [4.875, 5.48, 18.12], [10.022, 0.532, 20.222], [9.708, 8.6, 19.452], [10.022, 7.386, 23.957], [3.024, 5.947, 22.434], [1.503, 2.608, 18.284], [1.493, 3.94, 19.772], [4.998, 2.79, 18.277], [3.356, 3.001, 20.191], [6.523, 5.95, 22.431], [6.415, 7.049, 18.412], [10.028, 2.134, 23.951], [5.842, 1.497, 15.808], [8.274, 8.538, 23.529], [6.848, 8.434, 19.646], [8.279, 4.542, 21.951], [1.278, 1.818, 22.132], [1.269, 9.79, 21.944], [4.627, 7.986, 17.642], [6.526, 9.83, 23.9], [0.752, 10.428, 17.956], [4.779, 9.791, 21.945], [10.029, 4.576, 23.908], [1.125, 9.737, 19.748], [3.024, 2.13, 23.957], [6.547, 5.771, 20.188], [1.699, 7.894, 19.059], [4.769, 4.54, 21.952], [4.773, 3.283, 23.532], [5.111, 0.278, 18.103], [6.524, 4.577, 23.902], [3.128, 6.665, 18.232], [0.872, 5.385, 15.958], [10.325, 6.862, 18.717], [3.109, 5.608, 20.107], [8.272, 7.067, 22.14], [10.026, 0.699, 22.424], [6.524, 2.137, 23.953], [1.274, 8.534, 23.529], [6.524, 0.701, 22.426], [3.026, 7.384, 23.96], [10.023, 9.828, 23.899], [8.275, 1.818, 22.138], [2.796, 6.136, 16.355], [8.13, 0.354, 18.049], [1.277, 3.283, 23.53], [1.274, 4.539, 21.949], [8.815, 8.054, 14.184], [9.663, 2.184, 14.319], [6.778, 4.09, 12.267], [9.166, 9.4, 16.174], [4.755, 9.786, 16.27], [8.69, 0.188, 13.918], [9.979, 3.188, 19.692], [6.611, 7.047, 14.869], [6.608, 0.74, 13.895], [7.948, 3.197, 17.849], [2.237, 6.296, 13.049], [3.822, 10.247, 14.348], [8.0, 6.028, 13.001], [10.403, 5.774, 14.248], [1.246, 5.339, 18.253], [8.784, 9.508, 12.185], [6.446, 9.427, 15.129], [7.483, 7.771, 16.927], [4.008, 3.97, 16.003], [10.418, 7.187, 16.746]]}, "structure_after_r2SCAN": {"cell_angstrom": [10.5, 10.5, 29.0], "elements": "O O Si O O O O O O Si Si O Si Si Si O O O Si O O O Si O O O Si Si O O Si O O O Si O Si O O Si O O O O O Si O Si O Si Si O O Si Si Si O O O O O Si O O O O Si Si O O O O Hf Hf O Hf O O Hf O Hf O O Hf Hf O Hf O Hf O O O O O O Hf O O O O O Hf O Hf O O Hf Hf O O Hf O O O O O O O O O Hf O O O O Hf O O Hf Hf Hf O O Hf O Hf Hf O O O O O Hf O O Lu La La Lu O O La Lu O O O O O O Lu O O La O", "tags": "10000100011111010100010000011110100100011101110110011100100100010010101011121212111122212122221111112211112121212221212212112212111122222222112211111111111111111111", "positions_angstrom": [[5.22, 4.475, 9.986], [2.27, 1.735, 8.23], [4.449, 5.534, 6.032], [8.019, 7.15, 5.04], [8.524, 3.012, 6.264], [-0.023, 5.087, 10.334], [5.318, 6.712, 5.292], [0.569, 9.319, 8.48], [6.514, 10.289, 7.53], [2.974, 0.776, 9.399], [8.935, 6.694, 12.851], [5.84, 8.949, 9.654], [3.272, 6.233, 13.221], [0.589, 1.207, 11.296], [6.81, 8.898, 8.348], [3.878, 5.27, 14.312], [5.598, 1.404, 5.667], [8.334, 9.006, 8.997], [6.651, 0.181, 5.932], [6.735, 7.722, 7.238], [9.37, 0.597, 7.683], [4.224, 3.382, 12.04], [8.494, 4.187, 7.377], [1.124, 5.967, 8.155], [9.398, 8.479, 6.731], [2.342, 7.92, 7.009], [1.857, 1.486, 6.642], [9.755, 3.636, 10.023], [4.532, 0.872, 9.956], [1.771, 8.914, 12.419], [7.428, 4.387, 16.319], [7.057, 4.287, 8.077], [2.591, 4.681, 10.058], [2.818, 5.676, 5.938], [5.484, 4.293, 8.422], [1.598, 7.121, 10.421], [4.62, 2.615, 6.165], [8.17, 0.663, 5.495], [8.886, 5.684, 6.961], [5.302, 10.128, 10.688], [9.995, 10.583, 10.935], [3.773, 7.761, 13.69], [1.88, 10.378, 6.41], [4.081, 5.972, 11.814], [0.334, 2.528, 10.404], [1.344, 5.675, 9.719], [4.791, 5.529, 7.628], [3.258, 9.242, 13.007], [6.563, 10.597, 11.614], [1.972, 9.331, 7.644], [1.638, 6.504, 6.689], [8.359, 3.495, 10.751], [0.533, 1.543, 12.85], [1.126, 7.532, 11.89], [9.27, 1.555, 6.36], [6.573, 7.714, 5.618], [4.279, 9.444, 11.767], [0.367, 1.914, 6.083], [4.869, 4.063, 5.433], [8.902, 3.982, 15.879], [4.868, 2.918, 7.766], [9.285, 6.987, 6.078], [3.149, 9.836, 8.636], [6.56, 4.935, 15.09], [9.59, 3.572, 8.405], [6.321, 9.27, 5.145], [3.901, 4.525, 11.003], [9.541, 9.507, 7.987], [2.071, 0.743, 10.723], [3.066, 2.214, 5.845], [0.857, 3.438, 15.032], [0.346, 6.641, 5.687], [3.452, 0.79, 19.177], [7.231, 3.978, 19.345], [1.828, -0.191, 19.69], [1.93, 0.238, 21.934], [7.32, 5.469, 17.659], [7.18, 9.33, 21.456], [3.859, 3.864, 19.32], [5.429, 6.925, 23.469], [9.292, 1.305, 17.852], [5.598, 2.709, 19.334], [8.811, 5.365, 19.842], [5.615, 1.589, 17.24], [8.93, 5.486, 21.946], [1.926, 4.112, 23.419], [7.183, 2.821, 23.042], [9.992, 7.63, 11.924], [3.681, 8.073, 23.04], [5.339, 0.175, 19.854], [0.181, 6.602, 21.653], [3.679, 1.356, 21.649], [3.68, 6.604, 21.651], [1.928, 9.362, 23.402], [7.581, 2.605, 13.582], [7.032, 9.554, 19.376], [8.975, 1.135, 15.933], [3.832, 5.046, 17.648], [8.967, 0.123, 19.788], [8.636, 8.26, 18.872], [8.928, 6.924, 23.468], [1.93, 5.485, 21.946], [0.519, 2.202, 17.915], [0.484, 3.564, 19.307], [3.753, 2.408, 17.728], [2.321, 2.536, 19.763], [5.429, 5.488, 21.943], [5.273, 6.635, 17.964], [8.934, 1.671, 23.462], [5.176, 1.85, 15.392], [7.18, 8.076, 23.04], [5.934, 7.984, 19.143], [7.185, 4.08, 21.463], [0.184, 1.356, 21.644], [0.176, 9.327, 21.455], [3.511, 7.645, 17.533], [5.432, 9.368, 23.412], [-0.253, 10.035, 17.525], [3.685, 9.328, 21.456], [8.935, 4.114, 23.42], [0.06, 9.285, 19.293], [1.93, 1.668, 23.469], [5.47, 5.281, 19.74], [0.63, 7.468, 18.652], [3.676, 4.078, 21.463], [3.679, 2.821, 23.044], [4.27, -0.033, 17.492], [5.43, 4.114, 23.414], [2.082, 6.265, 17.836], [-0.034, 5.216, 15.444], [9.288, 6.5, 18.226], [2.06, 5.143, 19.658], [7.179, 6.604, 21.651], [8.932, 0.236, 21.936], [5.43, 1.674, 23.465], [0.18, 8.071, 23.04], [5.43, 0.239, 21.937], [1.932, 6.922, 23.472], [8.929, 9.366, 23.411], [7.181, 1.355, 21.649], [1.797, 5.887, 15.93], [7.14, 0.193, 17.657], [0.183, 2.82, 23.042], [0.18, 4.076, 21.46], [8.355, 7.934, 13.758], [9.571, 2.162, 14.247], [6.747, 4.005, 12.129], [8.445, 9.324, 15.737], [4.3, 9.133, 15.977], [8.48, 0.104, 13.69], [8.919, 2.86, 19.251], [6.132, 7.003, 14.112], [6.384, 0.847, 13.791], [6.97, 3.126, 17.257], [1.687, 6.367, 12.911], [3.372, 10.18, 14.269], [7.548, 6.26, 12.108], [9.694, 5.528, 13.62], [0.225, 4.982, 17.804], [8.544, 9.595, 11.894], [6.132, 9.484, 14.765], [5.9, 7.573, 16.325], [3.064, 3.441, 15.477], [9.359, 6.854, 16.262]]}, "run_times": ["melt and quench of 2 cells with the learned potential PET-MAD, 64 runs (164 atoms): 2,017 to 5,329 s each on 4 vCPUs (AMD EPYC, Intel Xeon).", "r²SCAN relaxation, 128 runs (164 atoms): 129 to 757 s each on 16 vCPUs (AMD EPYC, Intel Xeon).", "HSE06 single point, 4 runs (164 atoms): 446 to 732 s each on 16 vCPUs (AMD EPYC, Intel Xeon)."]}